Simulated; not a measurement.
{"formula": "LiNbO3", "space_group": "C2/c", "property": "relaxed structure and formation energy", "method": {"name": "r²SCAN", "program": "dft", "known_error": "On oxides and halides in our tests, it missed measured formation enthalpies by 0.07 eV per atom and volumes by 1% on average. Its competing phases and elements may have used any of our builds. Put on one zero, their energies agreed within 0.13 meV per atom in nine of ten, but about one magnetic run in fifty ended in another state."}, "notes": ["A learned potential took the relaxation's first steps, and DFT finished it. No distortion of lower symmetry was looked for, except any that an order of spins or orbitals brings, so the crystal may be unstable against one.", "The hull is built from a list of measured and predicted phases of these elements, in the same method. Most of those were relaxed by a learned potential and then loosely by DFT, which in a few left the potential's cell as it was.", "In our tests the cohesive energies of 22 transition metals missed by 0.4 eV per atom on average, and a compound carries its elements' errors in proportion.", "A label such as Li1 counts that element's sites, in the structure's order.", "The formation energy is relative to bcc Li, bcc Nb and O₂ molecules.", "In a wide-gap oxide of Ti, V, Nb, Ta, Mo or W, the gap in r²SCAN is typically 0 to 15% below the measured edge of absorption, by our tests."], "structure": {"cell": {"a": 5.592, "b": 8.769, "c": 9.816, "beta": 93.44}, "sites": [["Li", "4e", 0, 0.1309, 0.25], ["Li", "4e", 0, 0.7483, 0.25], ["Nb", "8f", 0.2508, 0.4268, 0.0136], ["O", "8f", 0.0616, 0.0455, 0.6172], ["O", "8f", 0.079, 0.4212, 0.6007], ["O", "8f", 0.194, 0.2493, 0.1245]], "relaxed_in": "r²SCAN", "before_relaxation": {"source": "a calculated one from the Materials Project", "space_group": "C2/c", "cell": {"a": 5.674, "b": 8.895, "c": 10.045, "beta": 93.63}, "sites": [["Li", "4e", 0, 0.129, 0.25], ["Li", "4e", 0, 0.7566, 0.25], ["Nb", "8f", 0.2496, 0.4266, 0.0124], ["O", "8f", 0.0628, 0.045, 0.6173], ["O", "8f", 0.0815, 0.4215, 0.6005], ["O", "8f", 0.1961, 0.2504, 0.1241]]}}, "values": {"formation_energy_eV_per_atom": -2.742, "energy_above_hull_meV_per_atom": 54, "cohesive_energy_eV_per_atom": 6.05, "band_gap_eV": 4.08, "gap_is_direct": false, "least_direct_gap_eV": 4.13, "density_g_per_cm3": 4.09, "volume_Å3_per_atom": 12.01, "magnetic_order": "none", "dimensions_of_bonding": 3, "is_polar": false, "nearest_neighbours_Å": {"Nb–O": 1.88, "Li–O": 1.98}, "neighbours": {"Li1": "6 O (2 at 1.98, 2 at 2.06 and 2 at 2.74 Å)", "Li2": "6 O (2 at 2.05, 2 at 2.15 and 2 at 2.27 Å) [LiO₆ octahedron, uneven bonds, angles 74 to 102°]", "Nb": "6 O at 1.88 to 2.10 Å [NbO₆ octahedron, uneven bonds, angles 78 to 105°]", "O1": "2 Nb at 1.98 and 2.00 Å and 2 Li at 2.06 and 2.27 Å", "O2": "2 Nb at 1.88 and 2.10 Å and 2 Li at 2.15 and 2.74 Å", "O3": "2 Nb at 1.94 and 2.09 Å and 2 Li at 1.98 and 2.05 Å"}, "shortest_distances_of_other_pairs_Å": {"Li–Li": 2.98, "Li–Nb": 3.05, "Nb–Nb": 3.08}, "lowest_mixture_of_other_formulas": [{"formula": "LiNb3O8", "space_group": "P2_1/c", "share_of_atoms": 0.6, "formation_energy_eV_per_atom": -2.864, "structure_is_from": "the Materials Project"}, {"formula": "Li3NbO4", "space_group": "I-43m", "share_of_atoms": 0.4, "formation_energy_eV_per_atom": -2.628, "structure_is_from": "the Materials Project"}], "energy_above_that_mixture_meV_per_atom": 27}, "measured": ["Measured on LiNbO3 (R3c): density 4.63 g/cm³ (single crystal).", "Measured on LiNbO3 (R3c): density 4700 kg/m³ (single crystal, trigonal 3m).", "Measured on LiNbO3 (R3c): density 4.7 g/cm³ (single crystal, Li-deficient).", "Measured on LiNbO3 (rhombohedral, R3c): formation enthalpy -2.782 eV/atom (powder, 298 K, oxide melt solution calorimetry with thermochemical cycle).", "Measured on LiNbO3 (hexagonal, R3c): formation enthalpy -1365.2 kJ/mol (298 K).", "Measured on LiNbO3 (R3c): optical gap 3.8 eV (single crystal, onset of fundamental absorption, approximate).", "Measured on LiNbO3 (R3c): optical gap 3.8 eV (optical absorption).", "Measured on LiNbO3 (R3c): optical gap 3.9 eV (single crystal).", "Measured on LiNbO3 (R3c): smallest direct gap 4.3 eV (single crystal, 298 K, direct transition).", "Measured on LiNbO3 (R3c): smallest direct gap 4.0 eV (single crystal, 298 K, direct transition).", "Measured on LiNbO3 (R3c): smallest direct gap 4.12 eV (optical absorption).", "Measured on LiNbO3 (R3c): volume 10.62 Å³/atom (293 K, diffraction).", "Measured on LiNbO3 (R3c): volume 10.63 Å³/atom (293 K, diffraction)."], "notes_on_the_results": {"notes": ["Through its 6 O, each Li shares edges with 3 Li and 4 Nb, and corners with 4 Nb. Through its 6 O, Nb shares edges with 4 Li and 3 Nb, and corners with 4 Li.", "The crystal lies 54 meV per atom above another structure of this formula, a measured one (COD 2101175) in space group R3c. That structure has a formation energy of −2.797 eV per atom and 10.6 Å³ per atom, and is listed with 10 atoms in its primitive cell. On its own mesh of k-points, that structure's gap is 4.0 eV in r²SCAN.", "No moments survive from a start with parallel spins.", "The band gap is indirect, from a point near k = (0, 0.33, 0) to the zone-boundary point k = (0.5, 0.5, 0). The least direct gap lies at a point near k = (0.5, 0, −0.12). Here k is in the reciprocal axes of the conventional cell."]}, "run_times": {"relaxation_and_ground_state": ["The learned potential PET-MAD, first guess at the structure, which DFT may not use (20 atoms): 12 s on 4 vCPUs (AMD EPYC).", "r²SCAN single point (20 atoms, 42 k-points, spin-polarised): 13 s on 4 vCPUs (AMD EPYC).", "r²SCAN single point (20 atoms, 180 k-points): 8 s on 16 vCPUs (AMD EPYC).", "r²SCAN relaxation (20 atoms, 42 k-points, 8 steps): 10 s on 16 vCPUs (AMD EPYC).", "r²SCAN single point with band energies (20 atoms, 42 k-points, bands at 80 k-points): 11 s on 16 vCPUs (AMD EPYC).", "r²SCAN single point with band energies, 2 runs (20 atoms, 42 k-points): 11 s (bands at 10 k-points) and 16 s (bands at 29 k-points) on 4 vCPUs (AMD EPYC).", "Together these used 11 vCPU-minutes."]}}